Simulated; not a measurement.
{"formula": "NiRhIr2", "space_group": "Pmm2", "property": "relaxed structure and formation energy", "method": {"name": "r²SCAN", "program": "dft", "known_error": "On magnetic metals in our tests, it missed measured formation enthalpies by 0.08 eV per atom and volumes by 2% on average. Its competing phases and elements may have used any of our builds. Put on one zero, their energies agreed within 0.13 meV per atom in nine of ten, but about one magnetic run in fifty ended in another state."}, "notes": ["A learned potential took the relaxation's first steps, and DFT finished it. No distortion of lower symmetry was looked for, except any that an order of spins or orbitals brings, so the crystal may be unstable against one.", "The values with spin–orbit coupling rest on a further run, with no atom moved and the spins started along c. All the others leave it out.", "The hull is built from a list of measured and predicted phases of these elements, in the same method. Most of those were relaxed by a learned potential and then loosely by DFT, which in a few left the potential's cell as it was.", "In our tests the cohesive energies of 22 transition metals missed by 0.4 eV per atom on average, and a compound carries its elements' errors in proportion.", "The states at the Fermi level are averaged over about 0.1 eV.", "A label such as Ir1 counts that element's sites, in the structure's order.", "The formation energy is relative to ferromagnetic fcc Ni, fcc Rh and fcc Ir.", "Our list of phases has no other structure of this formula, so none was compared."], "caution": "Some of these results are doubtful; see the notes after them.", "structure": {"cell": {"a": 2.69, "b": 3.732, "c": 5.283}, "sites": [["Ni", "1a", 0, 0, 0], ["Rh", "1d", 0.5, 0.5, 0.2446], ["Ir", "1a", 0, 0, 0.5045], ["Ir", "1d", 0.5, 0.5, 0.756]], "relaxed_in": "r²SCAN", "before_relaxation": {"source": "a calculated one from the Alexandria database", "space_group": "Pmm2", "cell": {"a": 2.711, "b": 3.772, "c": 5.337}, "sites": [["Ni", "1a", 0, 0, 0], ["Rh", "1d", 0.5, 0.5, 0.2451], ["Ir", "1a", 0, 0, 0.5062], ["Ir", "1d", 0.5, 0.5, 0.756]]}}, "values": {"formation_energy_eV_per_atom": 0.004, "energy_above_hull_meV_per_atom": 28, "cohesive_energy_eV_per_atom": 6.08, "band_gap_eV": 0.0, "states_at_fermi_level_per_eV_per_atom": 0.96, "unenhanced_sommerfeld_coefficient_mJ_per_K2_per_mol_of_atoms": 2.27, "density_g_per_cm3": 17.09, "volume_Å3_per_atom": 13.26, "magnetic_order": "antiferromagnetic", "kind_of_order_is_decided_in_this_method": false, "net_moment_μB_per_formula_unit": 0.0, "formation_energy_with_spin_orbit_eV_per_atom": -0.006, "band_gap_with_spin_orbit_eV": 0.0, "states_at_fermi_level_with_spin_orbit_per_eV_per_atom": 1.01, "dimensions_of_bonding": 3, "is_polar": true, "nearest_neighbours_Å": {"Rh–Ir": 2.58, "Ni–Ir": 2.62}, "neighbours": {"Ni": "6 Ir (1 at 2.62, 4 at 2.64 and 1 at 2.67 Å), 4 Rh at 2.64 Å and 2 Ni at 2.69 Å [cuboctahedron]", "Rh": "6 Ir (1 at 2.58, 4 at 2.68 and 1 at 2.70 Å), 4 Ni at 2.64 Å and 2 Rh at 2.69 Å [cuboctahedron]", "Ir1": "2 Ni at 2.62 and 2.67 Å, 6 Ir (4 at 2.66 and 2 at 2.69 Å) and 4 Rh at 2.68 Å [cuboctahedron]", "Ir2": "2 Rh at 2.58 and 2.70 Å, 4 Ni at 2.64 Å and 6 Ir (4 at 2.66 and 2 at 2.69 Å) [cuboctahedron]"}, "lowest_mixture_of_other_formulas": [{"formula": "NiIr", "space_group": "I4_1/amd", "share_of_atoms": 0.5, "formation_energy_eV_per_atom": -0.021, "structure_is_from": "Alexandria"}, {"formula": "Rh4Ir5", "space_group": "I4/mmm", "share_of_atoms": 0.375, "formation_energy_eV_per_atom": -0.028, "structure_is_from": "OQMD"}, {"formula": "Rh2Ir", "space_group": "Immm", "share_of_atoms": 0.125, "formation_energy_eV_per_atom": -0.025, "structure_is_from": "Alexandria"}], "energy_above_that_mixture_meV_per_atom": 28}, "notes_on_the_results": {"notes": ["The magnetic order is undecided, since the lowest states are too close to rank with confidence. DFT often gives a metal weak moments that the real one lacks, so this one's may not be real."]}, "run_times": {"relaxation_and_ground_state": ["The learned potential PET-OMat, first guess at the structure, which DFT may not use (4 atoms): 14 s on 4 vCPUs (Intel Xeon).", "r²SCAN single point, 15 runs: from 13 s (4 atoms, 864 k-points, light settings) to 61 s (8 atoms, 432 k-points, spin-polarised, light settings) on 4 vCPUs (Intel Xeon), summing to 7.2 min.", "r²SCAN single point (8 atoms, 1,944 k-points, spin-polarised): 2.2 min on 16 vCPUs (Intel Xeon).", "r²SCAN relaxation (4 atoms, 700 k-points, 6 steps): 31 s on 4 vCPUs (Intel Xeon).", "r²SCAN relaxation, 3 runs: from 20 s (4 atoms, 3,888 k-points, 4 steps) to 51 s (8 atoms, 1,944 k-points, spin-polarised, 5 steps) on 16 vCPUs, summing to 99 s.", "r²SCAN single point with band energies (8 atoms, 1,944 k-points, bands at 345 k-points, spin-polarised): 40 s on 16 vCPUs (AMD EPYC).", "r²SCAN single point with density of states (8 atoms, 250 k-points, 2,000-point k-mesh for the density of states, spin-polarised): 59 s on 16 vCPUs (Intel Xeon).", "r²SCAN+SOC single point with density of states (8 atoms, 250 k-points, 2,000-point k-mesh for the density of states): 2.3 min on 16 vCPUs (Intel Xeon).", "Together these used 2.6 vCPU-hours."]}}